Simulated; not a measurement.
{"formula": "Zr4CuGe", "space_group": "P4/mcc", "property": "electric field gradients and quadrupole couplings", "method": {"name": "r²SCAN", "program": "dft", "known_error": "In our tests on 74 crystals, 83 quadrupole couplings of various elements lay typically 10% from the measured ones, and within 25% four times in five, though small ones can be far off."}, "notes": ["The gradients are for atoms at rest. Vzz is the tensor's principal value of largest size. A coupling is the size of eQVzz/h, for the isotope's tabulated quadrupole moment Q (Stone, IAEA, INDC(NDS)-0833, 2021)."], "caution": "Some of these results are doubtful; see the notes after them.", "values": {"sites": {"Zr": {"Vzz_1e21_V_per_m2": 6.8, "asymmetry": 0.09, "isotope": "91Zr", "quadrupole_coupling_size_MHz": 28.9, "highest_NQR_line_MHz": 8.66}, "Cu": {"Vzz_1e21_V_per_m2": 3.22, "asymmetry": 0.0, "Vzz_axis": "along c (towards a neighbouring Cu)", "isotope": "63Cu", "quadrupole_coupling_size_MHz": 17.1, "highest_NQR_line_MHz": 8.56}, "Ge": {"Vzz_1e21_V_per_m2": 13.7, "asymmetry": 0.0, "isotope": "73Ge", "quadrupole_coupling_size_MHz": 64.7, "highest_NQR_line_MHz": 10.8}}}, "structure": {"cell": {"a": 6.624, "c": 5.382}, "sites": [["Zr", "8m", 0.1533, 0.3414, 0], ["Cu", "2a", 0, 0, 0.25], ["Ge", "2c", 0.5, 0.5, 0.25]], "relaxed_in": "r²SCAN", "starting_structure": "a calculated one from the Alexandria database"}, "ground_state": {"method": "r²SCAN", "program": "dft", "energy_above_hull_meV_per_atom": 42, "magnetic_order": "none"}, "notes_on_the_results": {"notes": ["By Löwdin's projections, Cu's d orbitals hold 9.62 electrons, and dxy + dx²−y² − (dxz + dyz)/2 − dz² is −0.01, with z along the axis of Vzz. These counts move charge from anions to cations, so they compare only between sites with like neighbours, and to about 0.03 electron. A positive imbalance makes Vzz more positive, but uneven p orbitals, which aren't counted, often outweigh it.", "At Zr and Ge, a coarser mesh of k-points may change the gradient by up to a quarter, or by 0.04 × 10²¹ V/m² where it is small.", "The remaining notes are on the crystal's structure and ground state.", "Another structure of this formula, one from Alexandria in space group I422, lies 13 meV per atom below the crystal."]}, "run_times": {"this_property": ["r²SCAN single point with electric field gradients (12 atoms, 768 k-points): 13 s on 16 vCPUs (Intel Xeon).", "r²SCAN single point with electric field gradients (12 atoms, 384 k-points): 27 s on 4 vCPUs (Intel Xeon).", "r²SCAN single point (12 atoms, 384 k-points): 43 s on 4 vCPUs (Intel Xeon).", "Together these used 8.1 vCPU-minutes."]}}